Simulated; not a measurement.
{"formula": "Ni2SiO4", "space_group": "Fd-3m", "property": "the thermal expansion, the Grüneisen parameter, and the volume and bulk modulus when warm", "method": {"name": "quasi-harmonic phonons, starting from the crystal as relaxed in r²SCAN+U (U = 2.4 eV on Ni)", "program": "The DFT code; the learned potential PET-OMat", "settings": {"functional": "r2SCAN+U", "axes": false}, "run_in": "r²SCAN+U", "by_quantity": ["bulk modulus: r²SCAN+U, Reuss's bound at 300 K", "Grüneisen parameter, linear thermal expansion: r²SCAN+U, quasi-harmonic to first order, at 300 K", "heat capacity: r²SCAN+U, quasi-harmonic to first order, at constant pressure, with the electrons' part, if any, at 300 K", "mean linear thermal expansion: r²SCAN+U, quasi-harmonic to first order"], "in_general": "Phonons at a few wavevectors are calculated with the crystal pulled and pushed, after relaxing it in the chosen functional. Grüneisen's relation gives the expansion, at the volume of 0 K. Further anharmonicity and magnetic disorder are left out. For 50 simple crystals at 300 K, PBEsol and r²SCAN were typically 5–10% off measurement, and one time in ten a quarter off (Adachi, 2009; Corruccini and Gniewek, 1961; others). The DFT code gives the forces and stresses. Our own scripts take the compliance and the phonons by finite differences, and sum over the modes. Learned potentials, on structures that they relaxed, usually guide the choice of wavevectors and swelling.", "caveats": ["Learned potentials only chose its wavevectors and screened its stability.", "This first-order formula was chosen here over the full quasi-harmonic one because it matched measured expansions better, and this crystal may have been among those compared."]}, "values": {"mean_linear_thermal_expansion_at_300_K_by_r²SCAN+U_in_10⁻⁶/K": 5.8, "mean_linear_thermal_expansion_from_300_to_1000_K_by_r²SCAN+U_in_10⁻⁶/K": 7.4, "mean_Grüneisen_parameter_at_300_K_by_r²SCAN+U": 1.24, "thermal_pressure_coefficient_at_300_K_by_r²SCAN+U_in_MPa/K": 3.8, "Reuss_bulk_modulus_at_300_K_by_r²SCAN+U_in_GPa": "216.3 (and 225.0 at 0 K without vibrations)", "heat_capacity_at_constant_pressure_at_300_K_by_r²SCAN+U_in_J/(K·mol_of_atoms)": 17.5, "volume_at_300_K_with_vibrations_by_r²SCAN+U_in_Å³_per_atom": "9.44 (and 9.34 without them)", "mean_linear_thermal_expansion_at_300_K_in_the_full_quasi-harmonic_approximation_by_r²SCAN+U_in_10⁻⁶/K": 5.9, "share_of_the_positive_part_of_the_expansion_at_300_K_that_modes_with_a_negative_Grüneisen_parameter_cancel_by_r²SCAN+U_in_%": 0}, "structure": {"origin_choice": 2, "cell": {"a": 8.057}, "sites": [["Ni", "16c", 0, 0, 0], ["Si", "8b", 0.375, 0.375, 0.375], ["O", "32e", 0.2563, 0.2563, 0.2563]], "relaxed_in": "r²SCAN+U (U = 2.4 eV on Ni)", "starting_structure": "a measured one from the Crystallography Open Database"}, "notes_on_the_results": {"notes": ["Thermal expansion, quasi-harmonic to first order, in the DFT code with r²SCAN+U. The phonons are frozen waves at one special wavevector, in a supercell of 28 atoms, with the crystal pulled and pushed by up to 0.8%. The wavevectors were chosen by the learned potential PET-OMat, which gives 6.4 × 10⁻⁶/K for the mean coefficient, on a structure that the potential relaxed and DFT didn't. In our tests such a set typically missed a denser one's mean coefficient by 1%, and one time in ten by 4%.", "At 300 K the mean linear coefficient is 5.8 × 10⁻⁶/K. The mean coefficient is 1.6 at 100 K, 4.3 at 200 K, 6.7 at 400 K, 7.2 at 500 K, 7.7 at 700 K, 8.0 at 1000 K and 8.1 at 1300 K, and averages 7.4 from 300 to 1000 K. The modes and the stiffness are kept as at 0 K, so a real crystal's coefficient usually rises further when hot.", "At 300 K the coefficient is the mean Grüneisen parameter, 1.24, times the heat capacity, 3.06 J/(K cm³), over three times the bulk modulus, 218.4 GPa by Reuss's bound, all at the volume that zero-point motion gives at 0 K. The first two multiply to the thermal pressure coefficient, by which the pressure rises at fixed volume: 3.80 MPa/K. The full quasi-harmonic approximation, which lets the crystal soften as it swells and here, as a simplification, takes each frequency as a straight line in the strain, gives 5.9 × 10⁻⁶/K, and in insulators tends to overshoot.", "The lowest third of the modes, at 217 cm⁻¹ on average and with 74% of their kinetic energy on Ni, have a Grüneisen parameter of 1.17, and add 2.4 × 10⁻⁶/K to the mean coefficient. For the middle third (400 cm⁻¹, 80% on O) those are 1.47 and 2.4, and for the highest (699 cm⁻¹, 74% on O) 1.00 and 1.0. In our test, a finer set of wavevectors typically moved such a parameter by under 0.1, but by up to 0.4, and a frequency by up to 6%. No mode at these wavevectors has a negative Grüneisen parameter.", "Zero-point motion changes the static crystal's volume by +0.79%, and warming to 300 K by a further +0.26%, which makes 9.44 Å³ per atom. That takes the bulk modulus from the static crystal's 225.0 GPa to 216.3. The heat capacity at 300 K is 17.4 J/(K·mol of atoms) at constant volume, and 17.5 at constant pressure.", "The calculated modes' frequencies follow, in cm⁻¹ at the volume of 0 K, with each one's Grüneisen parameter under an even pressure in brackets. At X: 2 × 155 (0.69), 2 × 164 (0.44), 206 (1.85), 2 × 207 (1.27), 209 (1.87), 225 (0.78), 227 (0.79), 2 × 278 (1.88), 280 (1.38), 280 (1.39), 322 (1.86), 323 (1.88), 347 (1.28), 347 (1.27), 2 × 358 (1.99), 2 × 396 (1.59), 2 × 422 (1.15), 473 (1.15), 474 (1.16), 482 (1.11), 483 (1.11), 2 × 486 (0.72), 540 (0.77), 540 (0.78), 2 × 575 (0.76), 2 × 789 (1.54), 800 (1.20), 802 (1.21), 2 × 815 (1.40), 2 × 885 (1.24).", "In DFT the crystal is stable at the wavevectors that were calculated, near the volume that zero-point motion gives it, and hasn't been tested elsewhere. It is stable throughout the zone in the learned potential PET-OMat, on a structure that the potential relaxed and DFT didn't. Left out are defects, melting and other changes of phase, and any anharmonicity beyond the modes' shift with strain. The spins keep their order at 0 K, so what its loss does to the volume, which makes Invar and other magnets shrink, is left out too."], "on_the_method": {"caveats": ["The wavevectors were chosen by the learned potential PET-OMat, which gives 6.4 × 10⁻⁶/K for the mean coefficient, on a structure that the potential relaxed and DFT didn't. In our tests such a set typically missed a denser one's mean coefficient by 1%, and one time in ten by 4%.", "For the middle third (400 cm⁻¹, 80% on O) those are 1.47 and 2.4, and for the highest (699 cm⁻¹, 74% on O) 1.00 and 1.0. In our test, a finer set of wavevectors typically moved such a parameter by under 0.1, but by up to 0.4, and a frequency by up to 6%."]}}, "run_times": {"this_calculation": ["The learned potential PET-OMat, relaxation, and quasi-harmonic phonons in supercells (14-atom unit cell): 61 s on 4 vCPUs (AMD EPYC).", "r²SCAN+U single point, 34 runs (28 atoms, spin-polarised): from 8 s to 33 s (both of those: 96 k-points) on 16 vCPUs, summing to 8.6 min.", "Together these used 2.4 vCPU-hours."]}}